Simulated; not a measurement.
{"formula": "Am2O2Se", "space_group": "P-3m1", "property": "optical response and colour of a metal", "method": {"name": "r²SCAN", "program": "dft", "known_error": "In our tests on 21 metals, its reflectance near 633 nm missed the measured one by 4 percentage points in the median, but by 19 to 28 in copper, TiN and AuAl₂, and in an earlier test by 38 in VN."}, "notes": ["The spectrum is that of independent particles, without local fields or spin–orbit coupling. The free electrons' damping isn't calculated, but taken as 0.1 eV. The transitions between bands are smeared by 0.1 eV, and their lifetimes, which would smooth peaks and dips, are left out.", "A reflectance is a flat surface's at normal incidence, and the colour is that of its mirror reflection in daylight. They and ε are means over polarisations. The film is free-standing and has that mean ε, and the sunlight is AM1.5G. The sphere is far smaller than the wavelength, and a value for a range is a mean over photon energy. The dip is the lowest clear local minimum from 390 to 750 nm, and its place is only rough.", "These are the figures of the magnetic order that is given, and can change much with that order. The plasma energy and colour can be far off if the moments are false. Correlation, which makes the electrons of a narrow f band heavier, is left out, so the real plasma energies are probably lower. r²SCAN misplaces the f levels of Am, so the transitions from or to them are unreliable.", "The lowest plasmon is taken as the first energy at which ε₁ rises through zero with an ε₂ under 2, or under 5 if that zero is sharp. The strongest peak of energy loss can lie far higher. Over 8 eV ε₁ often grazes zero, so the plasmon can be many eV wide, and another zero could have counted. Its energy hasn't been tested against measurement.", "The remaining notes are on the crystal's structure and ground state.", "Nearly all the compounds of Am from which the hull is built are copies of like elements' compounds, so a missing competing phase is likelier than usual.", "A partly filled 5f shell has several states in r²SCAN, and a calculation can end in one that is up to 0.1 eV per atom above the lowest, with another gap and another ranking of the magnetic orders. In our tests against measurement, r²SCAN bound trivalent americium too weakly, by about 0.8 eV for each Am atom, and tetravalent by 0.4. So it can make americium divalent where it really isn't.", "The ground state's moments on americium are the spins alone, without the orbital moments that spin–orbit coupling brings. In trivalent americium, the usual kind, the orbital moment cancels the spin, so americium may really have no moment.", "r²SCAN can give a metal moments that are too large, or that the real one lacks, and can choose the wrong order."], "caution": "The crystal's structure or ground state is in some doubt; see the notes after the results.", "structure": {"cell": {"a": 3.947, "c": 6.961}, "sites": [["Am", "2d", "1/3", "2/3", 0.2878], ["O", "2d", "1/3", "2/3", 0.623], ["Se", "1a", 0, 0, 0]], "relaxed_in": "r²SCAN", "starting_structure": "a guess, made by putting other elements into another crystal's structure, with its cell estimated from like compounds, by learned potentials and a fit to DFT's volumes"}, "values": {"unscreened_plasma_energy_of_free_electrons_eV": 1.35, "least_unscreened_plasma_energy_over_polarisations_eV": 1.24, "polarisation_of_plasmon_and_onset": "across c", "lowest_plasmon_eV": 13.85, "interband_onset_eV": null, "reflectance_percent": {"450 nm": 20, "550 nm": 14, "633 nm": 8, "650 nm": 6}, "permittivity_at_633_nm": {"ε1": 3.3, "ε2": 0.12}, "dip_in_reflectance": {"wavelength_nm": 680, "reflectance_percent": 5}, "interband_ε2": {"0.5 eV": 15, "0.75 eV": 10, "1 eV": 10, "1.25 eV": 4.8, "1.5 eV": 3.5, "2 eV": 0.08, "3 eV": 2.2, "5 eV": 5.4}, "colour_CIELAB": {"L*": 44, "a*": -4, "b*": -13, "C*": 13}, "sunlight_absorbed_by_an_opaque_piece_percent": 77, "daylight_through_a_10_nm_film_percent": 92, "width_of_hyperbolic_range_eV": 0.0, "absorption_of_a_small_sphere_in_water_um2_per_um3": {"400 to 700 nm": 2.8, "700 to 1350 nm": 15}, "mean_interband_ε2_from_800_to_2500_nm": 8.2}, "ground_state": {"method": "r²SCAN", "program": "dft", "energy_above_hull_meV_per_atom": 0, "magnetic_order": "ferromagnetic"}, "notes_on_the_results": {"notes": ["The free electrons' plasma energy is 1.35 eV (1.4 across c and 1.2 along c). The plasmon is given for light polarised across c, where the crystal conducts best. That polarisation's ε₁ first rises through zero at 0.79 eV, but with an ε₂ of 7.5 that is too damped to count as a plasmon. The lowest zero that is sharp, or has little loss, is the plasmon at 13.85 eV.", "Up to 8 eV, the mean ε₂ of the transitions between bands has a local peak of 3.1 at 3.2 eV. For light polarised across c, the ε₂ of the transitions between bands is already over 1 at 0.3 eV, the lowest energy that is looked at, so no onset is given. But it falls under 1 higher up. Counting only energies below 5 eV, it stays there longest from 1.80 eV, and that stretch ends at 2.75 eV. A clear window, in which it stays under 1 just above the plasmon, is looked for only where the plasmon lies under 5 eV.", "Between 0.5 and 5 eV, a small sphere of it in water absorbs with its most prominent peak at 1.25 eV, where its cross-section for each volume is 22 μm² per μm³ and ε is −2.2 + 3.8i for the polarisation that absorbs most. The sphere's plasmon needs ε₁ near −3.5 and a small ε₂.", "From 0.92 eV to 1.42 eV, ε₁ is negative for one polarisation and positive for another, and that is the widest of several such stretches. But to count as hyperbolic it has to be larger in size than ε₂ in both, and no such range is 0.05 eV wide. Within that stretch it comes nearest at 1.00 eV, where ε is 3.0 + 7.1i across c and −6.8 + 17i along c.", "The remaining notes are on the crystal's structure and ground state.", "One compound that might be among its lowest competing phases, Am₁₀OSe₁₄ (structure by analogy, space group I4_1/acd, with 100 atoms in its primitive cell), went uncalculated, so the energy above the hull may be too low.", "r²SCAN puts the filled 5f levels of americium too high and the empty ones too low, which can close a gap, and then makes its magnetic order unreliable. Such salts are usually insulators, so the real crystal may well have a gap.", "Spin–orbit coupling takes the ground state's density of states at the Fermi level from 0.56 to 1.09 per eV per atom. So large a change may come from a sharp peak, and is then unreliable."]}, "run_times": {"this_property": ["r²SCAN single point with independent-particle optics (5 atoms, 1,352 k-points, 52 empty bands, k·p interpolation between the k-points, spin-polarised): 8.6 min on 16 vCPUs (Intel Xeon)."]}}